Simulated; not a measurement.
{"material": "amorphous SiO₂/largely crystalline HfO₂ with an oxide layer of 75% Dy and 25% Sn", "family": "dipole layers between amorphous silica and largely crystalline hafnia", "design": {"dopant": "Dy", "codopant": "Sn", "share": 25}, "added_cations_1e14_per_cm2": {"Dy": 5.44, "Sn": 1.81}, "method": "Learned potentials made this structure. NEP89 quenched the two films, and PET-MAD relaxed them, and then, with every mass set to 25 u, melted the middle of the stack at 5000 K, held it at 3200 K for 4.5 ps, cooled it to 1400 K in 9 ps and then to 100 K, and relaxed it. r²SCAN in our DFT code at 500 eV (PAW, Γ point, dipole correction) then relaxed it for up to 12 steps, towards 0.12 eV/Å. Atoms tagged 0 stayed where the potentials put them, and those tagged 2 moved as one body. The undoped stacks' and crystalline oxides' values were calculated beforehand in our DFT code, with the same PAW files. A threshold shift is the vacuum step of a blank, which is the same stack with a layer of HfO₂, less this stack's. The learned potential is poor for open 4f shells, so it melted Y in place of Dy, and only the DFT relaxation tells the two apart. There Dy is trivalent, with its 4f electrons held in the core, so their levels are left out of the gap.", "check_against_measurements": "This method missed its check: for six elements, differences between mean shifts were 0.32 V off, where 0.25 was allowed and predicting no change gives 0.44. That supports a large change's direction, and not its size. The other quantities are unchecked. Measured with Dy alone, in other stacks: about −0.25 V from a 1 nm cap, of which an unknown share reached the interface (Van Elshocht et al., Journal of Vacuum Science and Technology B 27, 209, 2009). No measured shift was compared for Sn.", "limits": "There is no silicon channel, gate metal or fixed charge, and the layer was put at the interface by hand. The potentials have no explicit long-range electrostatics. PET-MAD's energies favour large dipoles more than r²SCAN's do, so it probably exaggerates differences between layers. The slab's free faces can set its gap. The melt's height is fixed by an assumed volume for each oxide, which the added thickness mostly repeats.", "note": "This is one small glass. Its step scatters from glass to glass by 0.6 to 1.2 V, depending on the layer, so only the mean of many is a prediction. A state's shares are as our DFT code divides it among the atoms, and another division would give other shares.", "caution": "Some of these results are doubtful; see the notes after them.", "zero_of_the_shifts": "The blank only adds HfO₂ to HfO₂, which should shift nothing, yet its vacuum step lies 0.26 ± 0.05 V from that of the stack with no layer, for an unknown cause. So the zero of these shifts is unsure by about that much, and those from the blank were mostly more negative than the measured ones. This layer's mean shift is negative from the blank and positive from the stack with no layer, so the calculation doesn't show which way it moves a threshold.", "threshold_shift_of_all_cells_V": {"mean": -0.245, "standard_error": 0.073, "cells": 123, "mean_from_the_stack_with_no_layer": 0.01}, "r2SCAN": {"vacuum_step_hafnia_less_silica_eV": -1.338, "slab_gap_eV": 3.924, "highest_filled_state_shares": {"O": 0.95, "Si": 0.0, "Hf": 0.03, "Sn": 0.0, "Dy": 0.02}, "lowest_empty_state_shares": {"O": 0.55, "Si": 0.02, "Hf": 0.17, "Sn": 0.2, "Dy": 0.05}, "threshold_shift_V": -0.519, "largest_force_left_eV_per_angstrom": 0.256, "dopants": {"Dy": {"effective_coordination_number": 4.91, "oxygen_bond_angstrom": 2.243, "share_of_its_oxygens_on_Si": 0.46, "share_of_its_oxygens_on_Hf": 0.62}, "Sn": {"effective_coordination_number": 5.58, "oxygen_bond_angstrom": 2.071, "share_of_its_oxygens_on_Si": 0.18, "share_of_its_oxygens_on_Hf": 0.73}}, "Si_O_Si_bridges": 41, "oxygens_on_one_Si": 14, "O_O_bonds": 0}, "structure_from_the_learned_potentials": {"cell_angstrom": [10.5, 10.5, 29.0], "elements": "O O Si O Si O O O O O Si Si O O O O O O O Si O O Si O O O O O Si O O O O Si O Si O Si O O Si O O O Si O O O Si O Si Si Si Si Si O O O O O O O O O Si Si Si Si O Si O Si Hf O O O Hf Hf O O O O O O Hf Hf O O O O O O O O O O O O O O O Hf Hf O O Hf Hf O O Hf Hf O O O Hf O O Hf Hf Hf O Hf O O O O O Hf O O Hf Hf O Hf O O O O Hf Hf O O Hf Hf Sn Dy O Dy O Sn O O O O O O O Dy O Dy O O Dy O Dy", "tags": "000100110111100000111011001101010000010101100100101111111100111110000000112212212121222121111221222222112111122221221122112121122211211112121112111111111111111111111", "positions_angstrom": [[3.497, 2.172, 6.171], [4.709, 10.22, 8.498], [0.591, 2.062, 8.532], [7.422, 2.6, 9.117], [2.102, 1.363, 6.181], [1.678, 7.81, 5.073], [0.675, 1.955, 10.171], [3.42, 1.122, 10.397], [9.574, 1.588, 8.189], [8.467, 0.66, 10.506], [7.352, 4.14, 9.605], [2.553, 4.783, 11.138], [6.651, 4.6, 10.995], [1.025, 2.388, 5.515], [9.637, 4.157, 6.264], [4.038, 8.484, 5.725], [7.383, 0.137, 8.14], [5.687, 0.768, 6.331], [4.447, 7.454, 11.02], [3.285, 1.77, 11.884], [0.981, 4.789, 10.797], [10.448, 8.305, 8.806], [4.734, 1.014, 9.486], [8.974, 4.296, 10.106], [1.365, 6.654, 7.453], [8.922, 6.267, 7.884], [7.739, 7.964, 9.57], [2.312, 7.73, 9.709], [2.509, 8.99, 5.831], [4.778, 8.112, 19.569], [2.26, 10.498, 5.306], [5.925, 0.898, 10.543], [4.19, 7.248, 8.101], [8.236, 1.189, 9.008], [9.948, 6.637, 5.538], [6.011, 10.142, 7.472], [7.526, 5.428, 5.844], [3.697, 6.906, 9.592], [5.747, 3.474, 6.245], [2.081, 8.35, 12.295], [4.978, 2.168, 6.785], [9.649, 6.712, 10.572], [10.285, 2.416, 12.744], [4.911, 2.234, 8.428], [9.001, 5.64, 6.392], [4.147, 7.72, 13.692], [5.216, 6.1, 6.205], [1.629, 1.094, 7.729], [0.419, 1.352, 11.644], [0.963, 3.523, 7.892], [3.338, 7.365, 12.352], [9.144, 7.352, 9.121], [3.684, 8.586, 15.027], [7.176, 0.555, 11.526], [9.944, 5.208, 11.065], [3.419, 5.332, 9.851], [3.028, 3.347, 11.633], [10.37, 10.37, 11.882], [6.573, 4.87, 8.298], [2.074, 9.091, 7.383], [6.942, 9.613, 12.182], [7.295, 1.718, 12.649], [0.625, 8.901, 16.79], [2.522, 9.72, 14.757], [10.464, 2.269, 14.387], [6.244, 4.941, 6.691], [4.938, 7.596, 6.733], [1.471, 7.997, 8.379], [6.199, 8.6, 7.005], [1.042, 6.544, 5.854], [1.518, 5.007, 5.57], [0.704, 3.779, 6.29], [6.483, 9.222, 19.85], [4.432, 5.171, 19.85], [6.388, 6.501, 22.112], [9.888, 3.978, 21.922], [6.235, 4.009, 19.725], [8.138, 5.385, 22.404], [8.134, 9.265, 23.858], [8.129, 0.101, 20.262], [6.388, 3.976, 21.92], [8.39, 8.29, 16.462], [2.888, 6.5, 22.114], [1.272, 5.024, 20.255], [4.637, 5.386, 22.404], [1.136, 0.138, 22.39], [8.141, 6.826, 23.924], [7.659, 0.19, 15.544], [9.887, 1.257, 22.104], [5.023, 9.503, 15.238], [6.072, 7.42, 16.976], [4.621, 1.529, 16.395], [4.627, 2.713, 20.116], [4.635, 9.266, 23.862], [4.638, 6.825, 23.927], [9.763, 0.554, 17.654], [6.385, 9.229, 21.909], [4.636, 4.012, 23.873], [9.888, 6.503, 22.102], [4.636, 1.57, 23.919], [9.888, 9.232, 21.907], [6.388, 7.975, 23.495], [4.741, 1.361, 18.531], [3.236, 7.569, 16.221], [2.888, 9.226, 21.908], [6.537, 9.286, 16.482], [9.971, 4.394, 19.616], [6.523, 2.529, 18.42], [9.243, 3.121, 15.005], [1.137, 5.386, 22.403], [9.888, 7.973, 23.489], [1.138, 4.012, 23.875], [1.137, 1.569, 23.921], [4.657, 0.047, 20.26], [2.888, 7.975, 23.495], [2.887, 1.252, 22.103], [9.988, 6.212, 18.117], [0.959, 9.569, 13.327], [9.888, 2.719, 23.502], [6.387, 2.718, 23.5], [7.666, 7.8, 19.268], [9.974, 0.692, 19.587], [8.136, 4.012, 23.877], [1.194, 2.915, 15.296], [2.886, 3.976, 21.919], [2.906, 2.53, 18.241], [8.526, 5.487, 15.884], [4.636, 0.136, 22.388], [1.133, 6.824, 23.924], [6.387, 1.253, 22.106], [0.124, 4.47, 16.336], [2.892, 3.795, 19.771], [8.137, 1.57, 23.923], [2.978, 9.276, 19.692], [1.188, 10.342, 20.203], [8.1, 4.872, 20.226], [6.558, 5.128, 18.008], [1.136, 9.264, 23.861], [7.97, 6.652, 17.697], [8.137, 0.139, 22.389], [3.206, 10.398, 18.064], [2.367, 7.578, 18.811], [9.587, 9.894, 16.058], [2.887, 2.718, 23.498], [9.224, 6.643, 14.284], [6.856, 7.613, 11.493], [9.605, 5.144, 12.677], [7.601, 3.902, 12.946], [4.346, 1.46, 12.992], [1.247, 7.107, 17.208], [1.88, 1.094, 12.42], [6.166, 10.268, 18.132], [2.849, 5.833, 12.343], [0.152, 0.656, 14.72], [1.805, 5.114, 17.342], [9.952, 8.554, 14.149], [6.47, 3.34, 14.7], [7.472, 3.493, 16.585], [0.113, 2.524, 19.74], [5.855, 1.257, 14.429], [0.439, 6.216, 15.307], [7.523, 6.601, 13.293], [2.525, 1.135, 16.368], [9.427, 3.706, 17.747], [4.385, 6.647, 18.063]]}, "structure_after_r2SCAN": {"cell_angstrom": [10.5, 10.5, 29.0], "elements": "O O Si O Si O O O O O Si Si O O O O O O O Si O O Si O O O O O Si O O O O Si O Si O Si O O Si O O O Si O O O Si O Si Si Si Si Si O O O O O O O O O Si Si Si Si O Si O Si Hf O O O Hf Hf O O O O O O Hf Hf O O O O O O O O O O O O O O O Hf Hf O O Hf Hf O O Hf Hf O O O Hf O O Hf Hf Hf O Hf O O O O O Hf O O Hf Hf O Hf O O O O Hf Hf O O Hf Hf Sn Dy O Dy O Sn O O O O O O O Dy O Dy O O Dy O Dy", "tags": "000100110111100000111011001101010000010101100100101111111100111110000000112212212121222121111221222222112111122221221122112121122211211112121112111111111111111111111", "positions_angstrom": [[3.497, 2.172, 6.171], [4.709, 10.22, 8.498], [0.591, 2.062, 8.532], [7.427, 2.595, 9.111], [2.102, 1.363, 6.181], [1.678, 7.81, 5.073], [0.744, 1.958, 10.127], [3.441, 0.984, 10.43], [9.574, 1.588, 8.189], [8.495, 0.606, 10.479], [7.291, 4.122, 9.624], [2.628, 4.622, 11.144], [6.474, 4.522, 10.95], [1.025, 2.388, 5.515], [9.637, 4.157, 6.264], [4.038, 8.484, 5.725], [7.383, 0.137, 8.14], [5.687, 0.768, 6.331], [4.475, 7.31, 10.924], [3.321, 1.656, 11.909], [1.036, 4.476, 10.986], [10.448, 8.305, 8.806], [4.725, 1.007, 9.476], [8.881, 4.267, 10.264], [1.365, 6.654, 7.453], [8.922, 6.267, 7.884], [7.899, 7.775, 9.832], [2.323, 7.692, 9.685], [2.509, 8.99, 5.831], [4.886, 8.157, 19.008], [2.26, 10.498, 5.306], [5.943, 0.884, 10.496], [4.19, 7.248, 8.101], [8.236, 1.189, 9.008], [9.948, 6.637, 5.538], [6.011, 10.142, 7.472], [7.526, 5.428, 5.844], [3.658, 6.808, 9.537], [5.747, 3.474, 6.245], [2.153, 8.11, 12.193], [4.978, 2.168, 6.785], [10.064, 6.515, 10.417], [10.166, 2.24, 12.582], [4.911, 2.234, 8.428], [9.001, 5.64, 6.392], [4.351, 7.674, 13.505], [5.216, 6.1, 6.205], [1.629, 1.094, 7.729], [0.434, 1.254, 11.522], [0.963, 3.523, 7.892], [3.441, 7.192, 12.278], [9.264, 7.241, 9.186], [3.785, 8.486, 14.858], [7.199, 0.612, 11.478], [10.036, 5.082, 11.111], [3.323, 5.243, 9.784], [3.269, 3.236, 11.599], [10.557, 10.203, 11.566], [6.573, 4.87, 8.298], [2.074, 9.091, 7.383], [6.901, 9.763, 12.305], [7.333, 1.835, 12.494], [0.616, 8.699, 16.602], [2.622, 9.591, 14.514], [10.452, 2.085, 14.19], [6.244, 4.941, 6.691], [4.938, 7.596, 6.733], [1.471, 7.997, 8.379], [6.199, 8.6, 7.005], [1.042, 6.544, 5.854], [1.518, 5.007, 5.57], [0.704, 3.779, 6.29], [6.522, 9.39, 19.365], [4.395, 5.155, 19.476], [6.393, 6.529, 21.634], [9.893, 4.006, 21.444], [6.118, 3.964, 19.367], [8.142, 5.413, 21.926], [8.138, 9.292, 23.379], [8.228, 0.176, 19.789], [6.393, 4.004, 21.442], [8.531, 7.895, 15.84], [2.892, 6.528, 21.635], [1.258, 5.183, 19.85], [4.642, 5.414, 21.926], [1.141, 0.166, 21.911], [8.146, 6.854, 23.446], [7.765, -0.087, 15.33], [9.892, 1.285, 21.626], [5.084, 9.408, 15.188], [6.119, 7.083, 16.383], [4.833, 1.61, 16.032], [4.449, 2.721, 19.624], [4.64, 9.293, 23.383], [4.642, 6.853, 23.449], [9.88, 0.525, 17.279], [6.389, 9.257, 21.43], [4.64, 4.04, 23.395], [9.892, 6.531, 21.624], [4.64, 1.598, 23.44], [9.892, 9.26, 21.428], [6.393, 8.003, 23.016], [4.715, 1.362, 18.094], [3.239, 7.38, 15.917], [2.892, 9.254, 21.429], [6.694, 8.987, 16.3], [9.993, 4.483, 19.273], [6.57, 2.409, 18.244], [9.262, 2.845, 14.942], [1.141, 5.414, 21.924], [9.892, 8.001, 23.011], [1.143, 4.04, 23.396], [1.142, 1.597, 23.442], [4.681, 0.043, 19.802], [2.892, 8.003, 23.016], [2.891, 1.28, 21.624], [9.957, 6.135, 17.86], [1.088, 9.453, 13.084], [9.892, 2.747, 23.024], [6.392, 2.746, 23.022], [7.613, 8.184, 18.234], [10.112, 0.874, 19.157], [8.141, 4.039, 23.398], [1.223, 2.815, 14.951], [2.89, 4.004, 21.44], [2.92, 2.45, 17.647], [8.558, 5.224, 15.632], [4.64, 0.164, 21.91], [1.137, 6.852, 23.446], [6.392, 1.281, 21.628], [0.092, 4.253, 16.061], [2.653, 3.71, 19.203], [8.142, 1.598, 23.444], [3.02, 9.256, 19.194], [1.214, 10.382, 19.712], [8.061, 5.05, 19.732], [6.482, 4.959, 17.623], [1.14, 9.292, 23.382], [7.939, 6.39, 17.311], [8.142, 0.167, 21.91], [3.242, 10.353, 17.563], [2.432, 7.488, 18.482], [9.693, 9.716, 15.776], [2.892, 2.746, 23.02], [9.219, 6.655, 14.223], [6.741, 7.741, 11.598], [9.645, 5.127, 12.704], [7.535, 4.03, 12.845], [4.258, 1.244, 13.102], [1.254, 6.911, 16.985], [1.857, 1.096, 12.399], [6.154, 10.334, 17.672], [3.005, 5.652, 12.347], [0.22, 0.487, 14.49], [1.745, 4.862, 17.24], [10.094, 8.448, 13.854], [6.481, 3.24, 14.508], [7.442, 3.236, 16.38], [0.596, 2.675, 19.336], [6.061, 1.066, 14.226], [0.465, 6.066, 15.182], [7.536, 6.557, 13.164], [2.773, 1.137, 15.766], [9.408, 3.566, 17.552], [4.453, 6.54, 17.686]]}, "notes_on_the_results": {"known_limit": "Where our DFT code holds a lanthanide's 4f shell in the core, it uses pslibrary's PAW files with an added f projector. That projector was set by agreement with VASP, so a repeat in VASP isn't wholly independent. "}, "run_times": ["melt and quench of 2 cells with the learned potential PET-MAD, 64 runs (165 atoms): 2,145 to 5,283 s each on 4 vCPUs (AMD EPYC, Intel Xeon).", "r²SCAN relaxation in our DFT code, 126 runs (165 atoms): 118 to 1,327 s each on 16 vCPUs (AMD EPYC, Intel Xeon).", "HSE06 single point in our DFT code, 4 runs (165 atoms): 868 to 1,175 s each on 16 vCPUs (AMD EPYC, Intel Xeon)."]}